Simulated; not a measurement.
{"formula": "CuSc5S4", "space_group": "C2/m", "property": "optical response and colour of a metal", "method": {"name": "r²SCAN", "program": "dft", "known_error": "In our tests on 21 metals, its reflectance near 633 nm missed the measured one by 4 percentage points in the median, but by 19 to 28 in copper, TiN and AuAl₂, and in an earlier test by 38 in VN."}, "notes": ["The spectrum is that of independent particles, without local fields or spin–orbit coupling. The free electrons' damping isn't calculated, but taken as 0.1 eV. The transitions between bands are smeared by 0.1 eV, and their lifetimes, which would smooth peaks and dips, are left out.", "A reflectance is a flat surface's at normal incidence, and the colour is that of its mirror reflection in daylight. They and ε are means over polarisations. The film is free-standing and has that mean ε, and the sunlight is AM1.5G. The sphere is far smaller than the wavelength, and a value for a range is a mean over photon energy.", "The lowest plasmon is taken as the first energy at which ε₁ rises through zero with an ε₂ under 2, or under 5 if that zero is sharp. The strongest peak of energy loss can lie far higher. Over 8 eV ε₁ often grazes zero, so the plasmon can be many eV wide, and another zero could have counted. Its energy hasn't been tested against measurement."], "structure": {"cell": {"a": 12.403, "b": 3.642, "c": 9.163, "beta": 120.2}, "sites": [["Cu", "2a", 0, 0, 0], ["Sc", "2c", 0, 0, 0.5], ["Sc", "4i", 0.1961, 0, 0.2944], ["Sc", "4i", 0.4, 0, 0.1016], ["S", "4i", 0.1987, 0, 0.7983], ["S", "4i", 0.3971, 0, 0.5934]], "relaxed_in": "r²SCAN", "starting_structure": "a calculated one from the Alexandria database"}, "values": {"unscreened_plasma_energy_of_free_electrons_eV": 2.6, "least_unscreened_plasma_energy_over_polarisations_eV": 2.3, "polarisation_of_plasmon_and_onset": "in the direction in which the crystal conducts best", "lowest_plasmon_eV": 12.21, "interband_onset_eV": null, "reflectance_percent": {"450 nm": 29, "550 nm": 51, "633 nm": 59, "650 nm": 60}, "permittivity_at_633_nm": {"ε1": -6.5, "ε2": 9.9}, "interband_ε2": {"0.5 eV": 58, "0.75 eV": 41, "1 eV": 33, "1.25 eV": 24, "1.5 eV": 18, "2 eV": 9.2, "3 eV": 4.1, "5 eV": 6.3}, "plasmonic_quality_−ε1/ε2_at_633_nm": 0.66, "colour_CIELAB": {"L*": 77, "a*": 0, "b*": 26, "C*": 26}, "sunlight_absorbed_by_an_opaque_piece_percent": 45, "daylight_through_a_10_nm_film_percent": 51, "width_of_hyperbolic_range_eV": 0.0, "absorption_of_a_small_sphere_in_water_um2_per_um3": {"400 to 700 nm": 35, "700 to 1350 nm": 6.9}, "mean_interband_ε2_from_800_to_2500_nm": 33}, "ground_state": {"method": "r²SCAN", "program": "dft", "energy_above_hull_meV_per_atom": 37, "magnetic_order": "none"}, "notes_on_the_results": {"notes": ["The free electrons' plasma energy is 2.60 eV (2.8 along b, 2.7 perpendicular to the bc plane and 2.3 along c). The plasmon is given for light polarised in the direction in which the crystal conducts best. That polarisation's ε₁ first rises through zero at 2.67 eV, but with an ε₂ of 4.3 that is too damped to count as a plasmon. With such a loss a zero counts only if its width is under a fifth of its energy, and this one's width is 1.05 eV. The lowest zero that is sharp, or has little loss, is the plasmon at 12.21 eV.", "Up to 8 eV, the mean ε₂ of the transitions between bands has a local peak of 7.3 at 6.2 eV. For light polarised in the direction in which the crystal conducts best, the ε₂ of the transitions between bands is already over 1 at 0.3 eV, the lowest energy that is looked at, so no onset is given. A clear window, in which it stays under 1 just above the plasmon, is looked for only where the plasmon lies under 5 eV.", "At 633 nm, depending on the polarisation, the reflectance runs from 55 to 62%, a contrast of 7 points.", "Between 0.5 and 5 eV, a small sphere of it in water absorbs with its most prominent peak at 2.44 eV, where its cross-section for each volume is 48 μm² per μm³ and ε is −2.0 + 4.3i for the polarisation that absorbs most. The sphere's plasmon needs ε₁ near −3.5 and a small ε₂.", "From 6.92 eV to 8 eV, the highest that is looked at, ε₁ is negative for one polarisation and positive for another, and that is the widest of several such stretches. But to count as hyperbolic it has to be larger in size than ε₂ in both, and no such range is 0.05 eV wide. Within that stretch it comes nearest at 7.48 eV, where ε is −0.67 + 5.5i along b and 0.68 + 5.7i at 47° from c."]}, "run_times": {"this_property": ["r²SCAN single point with independent-particle optics (10 atoms, 400 k-points, 128 bands, k·p interpolation between the k-points): 48 s on 16 vCPUs (AMD EPYC)."]}}